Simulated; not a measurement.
{"formula": "CsRbNa2I4", "space_group": "P2/m", "property": "effective masses", "method": {"name": "r²SCAN+rVV10 without spin–orbit coupling or phonons, as the bare bands' conductivity masses, averaged over each edge's carriers at 300 K", "program": "The DFT code and BoltzTraP2 26.3.1", "known_error": "In our tests against HSE06 with spin–orbit coupling, r²SCAN's mean masses were 8% off for the electrons of 12 semiconductors and 13% off for the holes of nine, which were mostly too light."}, "notes": ["A carrier's mass is the harmonic mean over directions.", "The distance to the next band is the least at one k-point, among the states within 0.1 eV of the edge.", "Spin–orbit coupling on its heavy atoms can change the masses markedly.", "The remaining notes are on the crystal's structure and ground state.", "The gap of a halide in r²SCAN+rVV10 is typically 25 to 35% too narrow, by our tests.", "With spin–orbit coupling a gap in r²SCAN+rVV10 is usually too narrow, so it needn't be nearer the real one than the gap without."], "values": {"electron_mass_mₑ": 0.33, "electron_masses_by_direction_mₑ": {"normal to the ab plane": 0.32, "along b": 0.34, "along a": 0.34}, "electron_density_of_states_mass_mₑ": 0.33, "effective_density_of_conduction_states_at_300_K_per_cm3": 4.7e+18, "conduction_bottom_at": "Γ", "distance_to_the_next_conduction_band_eV": 0.59, "hole_mass_mₑ": 2.7, "hole_masses_by_direction_mₑ": {"at 3° from [101]": 2.1, "along b": 3.1, "at 6° from [10−1]": 3.5}, "hole_density_of_states_mass_mₑ": 3.4, "effective_density_of_valence_states_at_300_K_per_cm3": 1.6e+20, "valence_top_at": "Γ", "distance_to_the_next_valence_band_eV": 0.0}, "structure": {"cell": {"a": 8.372, "b": 4.818, "c": 8.73, "beta": 108.54}, "sites": [["Cs", "1a", 0, 0, 0], ["Rb", "1e", 0.5, 0.5, 0], ["Na", "1f", 0, 0.5, 0.5], ["Na", "1g", 0.5, 0, 0.5], ["I", "2m", 0.2433, 0, 0.7107], ["I", "2n", 0.2713, 0.5, 0.2946]], "relaxed_in": "r²SCAN+rVV10", "starting_structure": "a calculated one from the Alexandria database"}, "ground_state": {"method": "r²SCAN+rVV10", "program": "dft", "energy_above_hull_meV_per_atom": 39, "magnetic_order": "none"}, "run_times": {"this_property": ["r²SCAN+rVV10 single point with band energies, 6 runs (8 atoms, 32 k-points): from 6 s (bands at 52 k-points) to 15 s (bands at 320 k-points) on 16 vCPUs, summing to 62 s.", "BoltzTraP2, band interpolation and Boltzmann transport (8 atoms, 9 bands, 681 irreducible k-points): 22 s on 4 vCPUs (Intel Xeon).", "Together these used 18 vCPU-minutes."]}}